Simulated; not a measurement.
{"formula": "Ag2Ta4O11", "space_group": "R-3c", "property": "point defect", "of": {"defect": "Ag on Ta's site", "site": ["Ta", "6b", 0, 0, 0]}, "method": {"name": "HSE06 supercell at one k-point, with the atoms held where r²SCAN left them after a search in PBEsol, and corrected for its size", "program": "VASP 6.6.1, with our DFT code for the band gap and the permittivities, and pydefect 0.10.1 for the correction"}, "notes": ["The remaining notes are on the crystal's structure and ground state.", "r²SCAN puts Cu's and Ag's filled d levels too high, so such a compound's gap is typically 0.8 to 1.5 eV too narrow, and can close."], "caution": "Some of these results are doubtful; see the notes after them.", "structure": {"cell": {"a": 6.213, "c": 36.957}, "sites": [["Ag", "12c", 0, 0, 0.1707], ["Ta", "6b", 0, 0, 0], ["Ta", "18e", 0.3635, 0, 0.25], ["O", "12c", 0, 0, 0.0932], ["O", "18e", 0.752, 0, 0.25], ["O", "36f", 0.0347, 0.2768, 0.531]], "relaxed_in": "r²SCAN", "starting_structure": "a calculated one from the Materials Project"}, "values": {"stable_charges": null, "transition_levels": null}, "ground_state": {"method": "r²SCAN", "program": "our DFT code", "energy_above_hull_meV_per_atom": 0, "magnetic_order": "none"}, "notes_on_the_results": {"notes": ["Charges from +4 to −4 were calculated, in a supercell of 102 atoms whose images lie 10.8 Å apart. There, at one mean-value k-point, away from Γ, VASP relaxed 33 defect structures with PBEsol, and then, with r²SCAN, the best at each charge that the defect held. A relaxation stops, often at its first step in the second functional, once it is predicted to gain under 4 meV more in the first or 8 meV in the second, and that gain is counted. One that runs out of steps may have up to 50 meV left. The size correction (after Kumagai and Oba) uses a static permittivity of 59 to 107 by axis. Of two sites it is on the one that is lowest at a charge of −4, by 1.13 eV in PBEsol. Its other charges were started only there, and on another site its levels may differ.", "VASP then ran HSE06 on nine of the defect's structures and on the perfect cell, with the atoms held. Those are the states that were stable in r²SCAN or might become so, with any other spin that lay lowest in PBEsol but that neither of the two could hold, and the hybrid hasn't tested any other charge. The valence-band top is the perfect cell's highest level, moved by r²SCAN's step from its k-point to the true top, and the gap of 4.1 eV is HSE06's by our DFT code. These values leave out spin–orbit coupling, which narrows the ground state's gap by 0.04 eV.", "Its levels in HSE06 aren't settled, since not every run finished soundly.", "Counting from the valence-band top, the study from r²SCAN's energies, in the same gap, has (+4/+3) at 0.79 eV; (+3/+1) at 0.96 eV; (+1/0) at 1.03 eV; (0/−2) at 1.21 eV; (−2/−3) at 1.65 eV; (−3/−4) at 2.13 eV.", "These further numbers aren't settled. By HSE06's own states, at +4, +3, +2, +1, 0, −2, −3 and −4, (+4/+1) lies 0.61 eV above the valence-band top, (+1/0) lies 0.61 eV above the valence-band top, (0/−2) lies 0.79 eV above the valence-band top, (−2/−3) lies 1.41 eV above the valence-band top and (−3/−4) lies 2.06 eV above the valence-band top."], "on_the_method": {"known_error": "This sort of defect wasn't checked systematically, but donors' levels deeper than 0.1 eV were 0.3 eV from measured ones on average, and anion vacancies' 0.5 eV."}}, "run_times": {"this_property": ["Our DFT code, r²SCAN single point (34 atoms, 32 k-points): 22 s on 4 vCPUs (Intel Xeon Platinum 8259CL).", "Our DFT code, HSE06 single point with band energies (34 atoms, 32 k-points, bands at 2 k-points): 96 s on 16 vCPUs (AMD EPYC).", "Our DFT code, r²SCAN single point with band energies (34 atoms, 50 k-points, bands at 4 k-points): 31 s on 4 vCPUs (Intel Xeon Platinum 8124M).", "Our DFT code, r²SCAN DFPT Γ-point phonons, permittivity and Born charges with their ground state (34 atoms, 49 k-points, further k-points of its own for the field's response): 2.8 min on 16 vCPUs (AMD EPYC).", "pydefect, finite-size charge corrections, 49 runs: 2 to 4 s each on 4 vCPUs, summing to 2.0 min.", "Its runs, timed or not, include those on the perfect crystal, and the semilocal search for the defect's structures."]}}